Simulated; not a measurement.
{"formula": "CrNiRu3", "space_group": "P2_1/m", "property": "Mössbauer parameters", "of": {"nucleus": "99Ru"}, "method": {"name": "r²SCAN", "program": "dft", "known_error": "In our tests its isomer shifts missed 11 measured ones by 0.06 mm/s on average, of a range of 1.9."}, "notes": ["The parameters are for atoms at rest. Velocities are for the γ ray of 89.4 keV. The coupling is eQVzz, for the excited level's tabulated quadrupole moment Q of +231 mb (Stone, IAEA, INDC(NDS)-0833, 2021). A site's number counts its element's sites in the structure's order.", "The hyperfine field rests on the calculated magnetic order, leaves out its orbital and dipolar parts, which can be as large, and isn't given as a value. In our tests on two oxides, with parallel spins, it was 0.9 and 2.9 times the measured one.", "The isomer shift is against Ru metal, from the density at the nucleus by a straight line that is fitted to the measured shifts of 11 sites. Four of those are complex ions, which we calculated in salts of our own choice. We haven't compared this nucleus's calculated couplings with measured ones.", "The gradients are those of the magnetic state, whose order, uneven filling of the orbitals or slight distortion can give a site a gradient or an asymmetry that the structure's symmetry forbids.", "The remaining notes are on the crystal's structure and ground state.", "r²SCAN puts the magnetic metals Cr, Fe and Co too low in energy beside many of their compounds, so one that has been made can seem unstable, most of all where that element is among its competing phases.", "r²SCAN can give a metal moments that are too large, or that the real one lacks, and can choose the wrong order."], "values": {"sites": {"Ru1": {"isomer_shift_mm_per_s": 0.07, "quadrupole_coupling_mm_per_s": 0.11, "Vzz_1e21_V_per_m2": 1.46, "asymmetry": 0.17, "Vzz_axis": "at 20° to its shortest bond (to Ni)", "contact_hyperfine_field_T": null}, "Ru2": {"isomer_shift_mm_per_s": 0.07, "quadrupole_coupling_mm_per_s": -0.21, "Vzz_1e21_V_per_m2": -2.7, "asymmetry": 0.62, "Vzz_axis": "along b", "contact_hyperfine_field_T": null}, "Ru3": {"isomer_shift_mm_per_s": 0.02, "quadrupole_coupling_mm_per_s": 0.16, "Vzz_1e21_V_per_m2": 2.08, "asymmetry": 0.11, "Vzz_axis": "along its bonds to Ni and Ru", "contact_hyperfine_field_T": null}}, "mean_isomer_shift_mm_per_s": 0.05}, "structure": {"cell": {"a": 4.618, "b": 4.194, "c": 6.986, "beta": 109.15}, "sites": [["Cr", "2e", 0.0614, 0.25, 0.302], ["Ni", "2e", 0.4685, 0.25, 0.0948], ["Ru", "2e", 0.2752, 0.25, 0.7101], ["Ru", "2e", 0.6677, 0.25, 0.493], ["Ru", "2e", 0.8562, 0.25, 0.8993]], "relaxed_in": "r²SCAN", "starting_structure": "a calculated one from the Alexandria database"}, "ground_state": {"method": "r²SCAN", "program": "dft", "energy_above_hull_meV_per_atom": 72, "magnetic_order": "ferrimagnetic"}, "notes_on_the_results": {"notes": ["At Ru1 the calculation gives a contact hyperfine field of +3.9 T, counted as positive along the crystal's net spin moment.", "At Ru2 the calculation gives a contact hyperfine field of +2.7 T, counted as positive along the crystal's net spin moment.", "At Ru3 the calculation gives a contact hyperfine field of +7.0 T, counted as positive along the crystal's net spin moment.", "By Löwdin's projections, Ru1's d orbitals hold 7.27 electrons, and dxy + dx²−y² − (dxz + dyz)/2 − dz² is +0.02, with z along the axis of Vzz; Ru2's d orbitals hold 7.26 electrons, and dxy + dx²−y² − (dxz + dyz)/2 − dz² is +0.02, with z along the axis of Vzz; Ru3's d orbitals hold 7.29 electrons, and dxy + dx²−y² − (dxz + dyz)/2 − dz² is +0.09, with z along the axis of Vzz. These counts move charge from anions to cations, so they compare only between sites with like neighbours, and to about 0.03 electron. A positive imbalance makes Vzz more positive, but uneven p orbitals, which aren't counted, often outweigh it."]}, "run_times": {"this_property": ["r²SCAN single point with electric field gradients, 2 runs (10 atoms, spin-polarised): 2.3 min (1,400 k-points) and 5.2 min (3,000 k-points) on 16 vCPUs (AMD EPYC).", "r²SCAN single point (10 atoms, 720 k-points, spin-polarised): 1.8 min on 16 vCPUs (AMD EPYC).", "Together these used 2.5 vCPU-hours."]}}